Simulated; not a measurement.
{"formula": "Ba6Mg23", "space_group": "Fm-3m", "property": "vacancy", "of": {"defect": "Ba vacancy", "charge": 0}, "method": {"name": "r²SCAN supercell, relaxed in a fixed cell", "program": "dft", "known_error": "In 25 pure metals the vacancy's energy was 0.3 eV from the measured one on average and up to 1.1 eV off; no alloy or metallic compound was checked, and of magnetic compounds only two oxides, whose O vacancies were 0.3 and 0.9 eV too high."}, "notes": ["It is in a ferromagnetic supercell of 58 atoms that repeats every 10.8 Å.", "In the compound the chemical potential of Ba is at most its element's, and wherever it is lower, the vacancy costs less by as much."], "caution": "The crystal's structure or ground state is in some doubt; see the notes after the results.", "structure": {"cell": {"a": 15.213}, "sites": [["Ba", "24e", 0.2888, 0, 0], ["Mg", "4a", 0, 0, 0], ["Mg", "24d", 0, 0.25, 0.25], ["Mg", "32f", 0.1234, 0.1234, 0.1234], ["Mg", "32f", 0.3223, 0.3223, 0.3223]], "relaxed_in": "r²SCAN", "starting_structure": "a calculated one from the Materials Project"}, "values": {"formation_energy_with_its_atom_put_in_its_element_eV": 2.0, "the_same_with_no_atom_moved_eV": 2.13, "element_as": "bcc Ba (space group Im-3m)", "change_of_net_moment_muB": -0.1}, "ground_state": {"method": "r²SCAN", "program": "dft", "energy_above_hull_meV_per_atom": 0, "magnetic_order": "ferromagnetic", "kind_of_order_is_decided_in_this_method": false}, "notes_on_the_results": {"notes": ["Relaxing moves the nearest atoms: 12 Mg by between 0.26 Å inwards and 0.01 Å outwards.", "A learned potential (PET-OMat) gave DFT its first guess, and found no other low minimum by pushing the atoms around this vacancy.", "The remaining notes are on the crystal's structure and ground state.", "The magnetic order is undecided, since a rougher run with opposed spins, which are slight within the atomic spheres, ended near or below parallel spins and wasn't followed up. DFT often gives a metal weak moments that the real one lacks, so this one's may not be real."]}, "run_times": {"this_property": ["The learned potential PET-OMat, relaxations of a supercell with a vacancy (57 atoms, 1 defect position): 34 s on 16 vCPUs (AMD EPYC).", "r²SCAN relaxation in a fixed cell, 2 runs (16 k-points, spin-polarised): 1.8 min (57 atoms, 4 steps) and 2.0 min (58 atoms, 3 steps) on 16 vCPUs (AMD EPYC).", "r²SCAN single point, 5 runs (spin-polarised): from 25 s (29 atoms, 32 k-points) to 6.9 min (57 atoms, 108 k-points) on 16 vCPUs (AMD EPYC), summing to 17 min.", "Together these used 5.7 vCPU-hours.", "Its runs, timed or not, include those on the perfect crystal, but not any shared ones behind its element's energy."]}}